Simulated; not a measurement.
{"formula": "BaIrZn2Sn", "space_group": "P4/mmm", "property": "Mössbauer parameters", "of": {"nucleus": "193Ir"}, "method": {"name": "r²SCAN", "program": "dft", "known_error": "These runs use's own PAW data, which differ from the ground state's."}, "notes": ["Spin–orbit coupling is left out, which can move the gradients at and beside Ir and Sn. In our tests it moved some heavy elements' by next to nothing, and Bi's in Bi₂Se₃ by over half."], "values": {"sites": {"Ir": {"isomer_shift_mm_per_s": -0.05, "quadrupole_splitting_mm_per_s": 1.13, "Vzz_1e21_V_per_m2": 7.35, "asymmetry": 0, "Vzz_axis": "along c (towards a neighbouring Sn)"}}}, "structure": {"cell": {"a": 4.94, "c": 5.06}, "sites": [["Ba", "1a", 0, 0, 0], ["Ir", "1d", 0.5, 0.5, 0.5], ["Zn", "2e", 0, 0.5, 0.5], ["Sn", "1c", 0.5, 0.5, 0]], "relaxed_in": "r²SCAN", "starting_structure": "a calculated one from the Alexandria database"}, "ground_state": {"method": "r²SCAN", "program": "dft", "energy_above_hull_meV_per_atom": 124, "magnetic_order": "none"}, "notes_on_the_results": {"notes": ["The parameters are for atoms at rest. Velocities are for the γ ray of 73 keV. The splitting has the sign of eQVzz, for the ground level's tabulated quadrupole moment Q of +751 mb (Stone, IAEA, INDC(NDS)-0833, 2021).", "By Löwdin's projections in the DFT code, Ir's d orbitals hold 8.41 electrons, and dxy + dx²−y² − (dxz + dyz)/2 − dz² is +0.23, with z along the axis of Vzz. These counts move charge from anions to cations, so they compare only between sites with like neighbours, and to about 0.03 electron. A positive imbalance makes Vzz more positive, but uneven p orbitals, which aren't counted, often outweigh it.", "The isomer shift is against Ir metal, from the density at the nucleus by a straight line that is fitted to the measured shifts of 7 sites. So few sites make the known error itself unsure, and five of them are complex ions, which we calculated in salts of our own choice."]}, "run_times": {"this_property": ["r²SCAN single point with electric field gradients (5 atoms, 3,136 k-points): 46 s on 4 vCPUs (Intel Xeon).", "r²SCAN single point with electric field gradients on a coarser k-mesh as a check (5 atoms, 1,458 k-points): 66 s on 4 vCPUs (Intel Xeon).", "r²SCAN single point (5 atoms, 686 k-points): 15 s on 4 vCPUs (AMD EPYC).", "Together these used 8.5 vCPU-minutes."]}}